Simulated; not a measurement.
{"formula": "TlAlO2", "space_group": "Fd-3m", "property": "lattice thermal conductivity", "of": {"temperature_K": 300}, "method": {"name": "harmonic phonons by finite displacements in r²SCAN", "program": "Our DFT code for the forces and phonopy 4.13 for the interpolation, with our own scripts for the force constants and sums", "known_error": "In our tests of r²SCAN, 11 of 136 crystals with a measured structure had an imaginary mode, and in 7 crystals whose lowest mode was at 20i to 73i cm⁻¹, VASP's lay within 9 cm⁻¹ of it."}, "notes": ["The vibrations are calculated without spin–orbit coupling, which can shift them with such heavy atoms.", "The remaining notes are on the crystal's structure and ground state.", "A real form can lie above another if it is made at high pressure or temperature. DFT can also misrank two forms, as r²SCAN puts rutile above anatase, and hcp Co above bcc.", "The gap in r²SCAN is typically 20 to 30% too narrow, by our tests.", "With spin–orbit coupling a gap in r²SCAN is usually too narrow, so it needn't be nearer the real one than the gap without."], "caution": "Some of these results are doubtful; see the notes after them.", "structure": {"origin_choice": 2, "cell": {"a": 7.997}, "sites": [["Tl", "8a", 0.125, 0.125, 0.125], ["Al", "8b", 0.375, 0.375, 0.375], ["O", "16d", 0.5, 0.5, 0.5]], "relaxed_in": "r²SCAN", "starting_structure": "a measured one from the Crystallography Open Database"}, "values": {"conductivity_W_per_m_K": null}, "ground_state": {"method": "r²SCAN", "program": "our DFT code", "energy_above_hull_meV_per_atom": 58, "magnetic_order": "none"}, "notes_on_the_results": {"notes": ["No conductivity was calculated, since the Boltzmann equation needs every phonon to be real.", "There are imaginary modes at 8 of the 8 wavevectors that were calculated. The lowest calculated mode is 169i cm⁻¹ at Γ. It has 100% of its kinetic energy on O. O moves furthest. So the crystal would distort at 0 K, unless zero-point motion prevents it. Heat can make such a structure stable, which harmonic phonons can't show.", "The remaining notes are on the crystal's structure and ground state.", "Its volume ends 7% larger than in the measured structure from which it began, which is beyond the usual error.", "The crystal's relaxation began in space group R-3m with 8 atoms in the primitive cell, and ended within 0.03 Å of the higher symmetry of space group Fd-3m.", "The crystal lies 58 meV per atom above another structure of this formula, one from Alexandria in space group R32."]}, "run_times": {"this_property": ["Our DFT code, r²SCAN single point, 5 runs (8 atoms, 256 k-points): 5 to 23 s each on 4 vCPUs (AMD EPYC), summing to 65 s.", "Our DFT code, r²SCAN single point, 26 runs: from 11 s (16 atoms, 128 k-points) to 29 s (32 atoms, 64 k-points) on 16 vCPUs (AMD EPYC), summing to 8.8 min.", "Our DFT code, r²SCAN DFPT permittivity and Born charges with their ground state (8 atoms, 5×5×5 k-mesh, further k-points of its own for the field's response): 5 s on 16 vCPUs (AMD EPYC).", "phonopy, phonon spectrum and thermal properties from given force constants (8 atoms): 2 s on 4 vCPUs (AMD EPYC).", "phonopy, phonon density of states from given force constants (8 atoms): 4 s on 4 vCPUs (AMD EPYC).", "Together these used 2.5 vCPU-hours."]}}